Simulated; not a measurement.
{"formula": "V7Co", "space_group": "I4/mmm", "property": "magnetic moments under pressure", "method": {"name": "r²SCAN, from cells of slightly less and more volume with the shape and atoms relaxed, at 0 K", "program": "dft", "known_error": "In our tests of r²SCAN on three strongly magnetic metals, the net moment's fall with pressure was within 12% of the measured one in two of them, but three times too small in YFe₂, and in 29 crystals whose d ln m/d ln V was 1 or more, another meta-GGA found no magnetic order in half, and typically differed by a factor of two in the rest."}, "notes": ["The remaining notes are on the crystal's structure and ground state.", "r²SCAN puts the magnetic metals Cr, Fe and Co too low in energy beside many of their compounds, so one that has been made can seem unstable, most of all where that element is among its competing phases.", "r²SCAN can give a metal moments that are too large, or that the real one lacks, and can choose the wrong order."], "caution": "Some of these results are doubtful; see the notes after them.", "values": {"log_moment_slope_with_log_volume": null, "hydrostatic_bulk_modulus_GPa": 167}, "structure": {"cell": {"a": 4.159, "c": 11.807}, "sites": [["V", "2a", 0, 0, 0], ["V", "4e", 0, 0, 0.2459], ["V", "8g", 0, 0.5, 0.1237], ["Co", "2b", 0, 0, 0.5]], "relaxed_in": "r²SCAN", "starting_structure": "a calculated one from the Alexandria database"}, "ground_state": {"method": "r²SCAN", "program": "dft", "energy_above_hull_meV_per_atom": 12, "magnetic_order": "ferrimagnetic"}, "notes_on_the_results": {"notes": ["With 2% less and more volume (steps of 0.02 in ln V), and the shape and atoms relaxed, in the same magnetic order, the pressure changes by +3.15 and −3.54 GPa, which is a bulk modulus of 167 GPa. Each 1% of volume changes a by 0.32% and c by 0.36%.", "The integral of the spin density's size, which is 0.31 μB per atom, changes by −53.63% when squeezed and by +19.32% when stretched. Those make no single slope, as where the spin state changes. The squeezed side alone gives a d ln m/d ln V of 26.82 and the stretched side 9.66, and neither counts as a result."]}, "run_times": {"this_property": ["r²SCAN relaxation in a fixed cell, 6 runs (8 atoms, 864 k-points, spin-polarised): from 15 s to 27 s (both of those: 3 steps) on 16 vCPUs (AMD EPYC), summing to 2.2 min."]}}